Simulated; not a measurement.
{"formula": "CaLaIrGe2", "space_group": "C2/m", "property": "relaxed structure and formation energy", "method": {"name": "r²SCAN", "program": "dft", "known_error": "On alloys and other crystals with few anions or none in our tests, it missed measured formation enthalpies by 0.05 eV per atom and volumes by 1.5% on average. Its competing phases and elements may have used any of our builds. Put on one zero, their energies agreed within 0.13 meV per atom in nine of ten, but about one magnetic run in fifty ended in another state."}, "notes": ["A learned potential took the relaxation's first steps, and DFT finished it. No distortion of lower symmetry was looked for, except any that an order of spins or orbitals brings, so the crystal may be unstable against one.", "The values with spin–orbit coupling rest on a further run, with no atom moved. All the others leave it out.", "The hull is built from a list of measured and predicted phases of these elements, in the same method. Most of those were relaxed by a learned potential and then loosely by DFT, which in a few left the potential's cell as it was.", "In our tests the cohesive energies of 22 transition metals missed by 0.4 eV per atom on average, and a compound carries its elements' errors in proportion.", "The states at the Fermi level are averaged over about 0.1 eV.", "A label such as Ge1 counts that element's sites, in the structure's order.", "The formation energy is relative to fcc Ca, double hcp La, fcc Ir and diamond Ge.", "Our list of phases has no other structure of this formula, so none was compared."], "structure": {"cell": {"a": 11.102, "b": 4.339, "c": 10.619, "beta": 117.04}, "sites": [["Ca", "4i", 0.0092, 0, 0.3366], ["La", "4i", 0.1945, 0, 0.1186], ["Ir", "4i", 0.2748, 0, 0.6631], ["Ge", "4i", 0.3321, 0, 0.4474], ["Ge", "4i", 0.4892, 0, 0.1195]], "relaxed_in": "r²SCAN", "before_relaxation": {"source": "a calculated one, made by putting other elements into a structure from the Materials Project or the Crystallography Open Database and relaxing it with the learned potential PET-OMat", "space_group": "C2/m", "cell": {"a": 10.987, "b": 4.386, "c": 10.665, "beta": 117.11}, "sites": [["Ca", "4i", 0.0053, 0, 0.3339], ["La", "4i", 0.1951, 0, 0.1215], ["Ir", "4i", 0.2771, 0, 0.6616], ["Ge", "4i", 0.3377, 0, 0.4495], ["Ge", "4i", 0.4863, 0, 0.1183]]}}, "values": {"formation_energy_eV_per_atom": -0.824, "energy_above_hull_meV_per_atom": 56, "cohesive_energy_eV_per_atom": 5.0, "band_gap_eV": 0.0, "states_at_fermi_level_per_eV_per_atom": 0.48, "unenhanced_sommerfeld_coefficient_mJ_per_K2_per_mol_of_atoms": 1.14, "density_g_per_cm3": 7.53, "volume_Å3_per_atom": 22.78, "magnetic_order": "none", "formation_energy_with_spin_orbit_eV_per_atom": -0.821, "band_gap_with_spin_orbit_eV": 0.0, "states_at_fermi_level_with_spin_orbit_per_eV_per_atom": 0.49, "dimensions_of_bonding": 3, "is_polar": false, "nearest_neighbours_Å": {"Ir–Ge": 2.5, "Ca–Ge": 3.07, "La–Ir": 3.08}, "neighbours": {"Ca": "7 Ge at 3.07 to 3.47 Å, 4 Ir (1 at 3.15, 2 at 3.23 and 1 at 3.38 Å), 1 Ca at 3.57 Å and 3 La (1 at 3.73 and 2 at 3.86 Å)", "La": "2 Ir at 3.08 Å, 6 Ge at 3.11 to 3.27 Å, 3 Ca (1 at 3.73 and 2 at 3.86 Å) and 3 La (1 at 3.89 and 2 at 3.92 Å)", "Ir": "4 Ge (2 at 2.50, 1 at 2.59 and 1 at 2.64 Å), 2 La at 3.08 Å and 4 Ca (1 at 3.15, 2 at 3.23 and 1 at 3.38 Å)", "Ge1": "3 Ir (2 at 2.50 and 1 at 2.64 Å), 5 Ca (2 at 3.07, 1 at 3.22 and 2 at 3.47 Å), 1 La at 3.11 Å and 3 Ge (2 at 3.34 and 1 at 3.37 Å)", "Ge2": "1 Ir at 2.59 Å, 1 Ge at 2.66 Å (Ir–Ge–Ge 111°), 2 Ca at 3.10 Å and 5 La (2 at 3.15, 2 at 3.25 and 1 at 3.27 Å)"}, "shortest_distances_of_other_pairs_Å": {"Ir–Ir": 3.91}, "lowest_mixture_of_other_formulas": [{"formula": "La3Ir4Ge4", "space_group": "Immm", "share_of_atoms": 0.489, "formation_energy_eV_per_atom": -0.922, "structure_is_by_analogy": true}, {"formula": "Ca3La2Ge4", "space_group": "P2_1/c", "share_of_atoms": 0.3, "formation_energy_eV_per_atom": -0.897, "structure_is_from": "Alexandria"}, {"formula": "CaGe", "space_group": "Cmcm", "share_of_atoms": 0.133, "formation_energy_eV_per_atom": -0.757, "structure_is_from": "the Materials Project"}, {"formula": "Ca3Ir2Ge2", "space_group": "Pbcm", "share_of_atoms": 0.078, "formation_energy_eV_per_atom": -0.767, "structure_is_from": "Alexandria"}], "energy_above_that_mixture_meV_per_atom": 56}, "notes_on_the_results": {"notes": ["No lower state came from starting with parallel or opposed spins."]}, "run_times": {"relaxation_and_ground_state": ["The learned potential PET-MAD, first guess at the structure, which DFT may not use (10 atoms): 13 s on 4 vCPUs (AMD EPYC).", "r²SCAN single point, 3 runs (10 atoms): from 14 s (144 k-points, light settings) to 18 s (48 k-points, spin-polarised) on 4 vCPUs (AMD EPYC), summing to 49 s.", "r²SCAN single point, 9 runs: from 10 s (10 atoms, 144 k-points, spin-polarised, light settings) to 20 s (20 atoms, 96 k-points, spin-polarised, light settings) on 16 vCPUs (AMD EPYC), summing to 2.1 min.", "r²SCAN relaxation (10 atoms, 200 k-points, 7 steps): 21 s on 16 vCPUs (AMD EPYC).", "r²SCAN single point with band energies (10 atoms, 240 k-points, bands at 283 k-points): 25 s on 16 vCPUs (AMD EPYC).", "r²SCAN single point with density of states (10 atoms, 100 k-points, 800-point k-mesh for the density of states): 17 s on 16 vCPUs (AMD EPYC).", "r²SCAN+SOC single point with density of states (10 atoms, 100 k-points, 800-point k-mesh for the density of states): 53 s on 16 vCPUs (AMD EPYC).", "Together these used 68 vCPU-minutes."]}}